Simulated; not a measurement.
{"formula": "CaPt2O4", "space_group": "P4_2/mmc", "property": "magnetic ground state among collinear orders", "method": {"name": "r²SCAN", "program": "dft", "known_error": "On oxides and halides that come out as metals without a U in our tests, it told rightly whether a magnet has a net moment or is an antiferromagnet in 25 of 44, and gave moments to 32 of 38 that have no magnetic order. Its competing phases and elements may have used any of our builds. Put on one zero, their energies agreed within 0.13 meV per atom in nine of ten, but about one magnetic run in fifty ended in another state."}, "notes": ["The moments are spins alone, and a site's is that within a sphere whose radius is about 0.4 of its atom's shortest bond.", "The values with spin–orbit coupling rest on a further run, with no atom moved and the spins started along c. All the others leave it out.", "Without a U, r²SCAN can turn an insulating oxide or halide with moments into a metal.", "r²SCAN can give a metal moments that are too large, or that the real one lacks, and can choose the wrong order."], "caution": "Some of these results are doubtful; see the notes after them.", "values": {"magnetic_order": "ferromagnetic", "kind_of_order_is_decided_in_this_method": false, "net_moment_μB_per_formula_unit": 0.54, "magnetisation_T": 0.068, "site_moments_μB": {"Pt": 0.1, "O": 0.06}, "spin_polarisation_at_fermi_level_percent": -26, "with_spin_orbit": {"net_spin_moment_μB_per_formula_unit": 0.0}, "without_it_on_the_same_k_points": {"net_spin_moment_μB_per_formula_unit": 0.53}, "list_of_orders": [{"order": "parallel spins", "energy_meV_per_magnetic_atom": 0}, {"order": "spins opposed in all of the Pt–Pt pairs at 2.96 Å", "energy_meV_per_magnetic_atom": 0.7}, {"order": "no moments", "energy_meV_per_magnetic_atom": 2.7}]}, "structure": {"cell": {"a": 5.708, "c": 5.669}, "sites": [["Ca", "2c", 0, 0.5, 0], ["Pt", "4j", 0.2414, 0, 0], ["O", "8n", 0.2426, 0.2426, 0.25]], "relaxed_in": "r²SCAN", "starting_structure": "a calculated one from the Materials Project"}, "ground_state": {"method": "r²SCAN", "program": "dft", "energy_above_hull_meV_per_atom": 119}, "notes_on_the_results": {"notes": ["By their coarse meshes of k-points, the list's energies can be several meV off.", "The polarisation is averaged over about 0.1 eV, and is negative since it favours the minority spin.", "The magnetic order is undecided, since the lowest states are too close to rank with confidence. One of them has opposed spins and no net moment, and the values are for another.", "This is the lowest state found from 12 collinear starts. The list's distances and energies, per Pt, are from rougher runs with fewer k-points, on the structure relaxed from parallel spins. With the two compared states relaxed and with the full k-points, the best other state lies 0.3 meV per Pt higher.", "Its states at the Fermi level have no value with spin–orbit coupling, since the ground state and the further runs with it and without it don't all have the same net moment, which may or may not be the coupling's doing.", "The moments vanish in a run with spin–orbit coupling, so the magnetic order that is given may exist only without it."]}}